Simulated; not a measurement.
{"formula": "La3RhAu2", "space_group": "C2/m", "property": "relaxed structure and formation energy", "method": {"name": "r²SCAN", "program": "dft", "known_error": "On alloys and other crystals with few anions or none in our tests, it missed measured formation enthalpies by 0.05 eV per atom and volumes by 1.5% on average. Its competing phases and elements may have used any of our builds. Put on one zero, their energies agreed within 0.13 meV per atom in nine of ten, but about one magnetic run in fifty ended in another state."}, "notes": ["A learned potential took the relaxation's first steps, and DFT finished it. No distortion of lower symmetry was looked for, except any that an order of spins or orbitals brings, so the crystal may be unstable against one.", "The values with spin–orbit coupling rest on a further run, with no atom moved. All the others leave it out.", "The hull is built from a list of measured and predicted phases of these elements, in the same method. Most of those were relaxed by a learned potential and then loosely by DFT, which in a few left the potential's cell as it was.", "In our tests the cohesive energies of 22 transition metals missed by 0.4 eV per atom on average, and a compound carries its elements' errors in proportion.", "The states at the Fermi level are averaged over about 0.1 eV.", "A label such as La1 counts that element's sites, in the structure's order.", "The formation energy is relative to double hcp La, fcc Rh and fcc Au.", "Our list of phases has no other structure of this formula, so none was compared."], "structure": {"cell": {"a": 7.464, "b": 12.804, "c": 7.548, "beta": 108.87}, "sites": [["La", "4i", 0.2811, 0, 0.7792], ["La", "8j", 0.2444, 0.323, 0.7647], ["Rh", "4g", 0, 0.331, 0], ["Au", "2a", 0, 0, 0], ["Au", "2d", 0, 0.5, 0.5], ["Au", "4h", 0, 0.1534, 0.5]], "relaxed_in": "r²SCAN", "before_relaxation": {"source": "a calculated one from the Alexandria database", "space_group": "C2/m", "cell": {"a": 7.494, "b": 12.841, "c": 7.565, "beta": 108.75}, "sites": [["La", "4i", 0.2802, 0, 0.7792], ["La", "8j", 0.2444, 0.3233, 0.7643], ["Rh", "4g", 0, 0.3308, 0], ["Au", "2a", 0, 0, 0], ["Au", "2d", 0, 0.5, 0.5], ["Au", "4h", 0, 0.1537, 0.5]]}}, "values": {"formation_energy_eV_per_atom": -0.825, "energy_above_hull_meV_per_atom": 46, "cohesive_energy_eV_per_atom": 4.84, "band_gap_eV": 0.0, "states_at_fermi_level_per_eV_per_atom": 0.54, "unenhanced_sommerfeld_coefficient_mJ_per_K2_per_mol_of_atoms": 1.26, "density_g_per_cm3": 8.89, "volume_Å3_per_atom": 28.44, "magnetic_order": "none", "formation_energy_with_spin_orbit_eV_per_atom": -0.827, "band_gap_with_spin_orbit_eV": 0.0, "states_at_fermi_level_with_spin_orbit_per_eV_per_atom": 0.56, "dimensions_of_bonding": 3, "is_polar": false, "nearest_neighbours_Å": {"La–Rh": 2.89, "La–Au": 3.06}, "neighbours": {"La1": "2 Rh at 2.89 Å, 4 Au (1 at 3.06, 1 at 3.07 and 2 at 3.14 Å) and 1 La at 3.84 Å", "La2": "2 Rh at 2.91 and 2.93 Å and 4 Au at 3.11 to 3.19 Å", "Rh": "6 La (2 at 2.89, 2 at 2.91 and 2 at 2.93 Å) [octahedron, angles 83 to 95°]", "Au1": "6 La (2 at 3.07 and 4 at 3.12 Å) [octahedron, angles 85 to 95°]", "Au2": "6 La (2 at 3.06 and 4 at 3.18 Å) [octahedron, angles 84 to 96°]", "Au3": "6 La (2 at 3.11, 2 at 3.14 and 2 at 3.19 Å) [octahedron, angles 83 to 102°]"}, "shortest_distances_of_other_pairs_Å": {"Au–Au": 3.93}, "lowest_mixture_of_other_formulas": [{"formula": "LaAu", "space_group": "Cmcm", "share_of_atoms": 0.667, "formation_energy_eV_per_atom": -0.9, "structure_is_from": "the Materials Project"}, {"formula": "LaRh", "space_group": "P6_3/mmc", "share_of_atoms": 0.333, "formation_energy_eV_per_atom": -0.812, "structure_is_from": "Alexandria"}], "energy_above_that_mixture_meV_per_atom": 46}, "notes_on_the_results": {"notes": ["No lower state came from starting with parallel or opposed spins."]}, "run_times": {"relaxation_and_ground_state": ["The learned potential PET-MAD, first guess at the structure, which DFT may not use (12 atoms): 11 s on 4 vCPUs (AMD EPYC).", "r²SCAN single point, 3 runs (12 atoms): from 18 s (96 k-points, light settings) to 23 s (3×3×3 k-mesh, spin-polarised) on 4 vCPUs (AMD EPYC), summing to 60 s.", "r²SCAN single point, 9 runs: from 11 s (12 atoms, 96 k-points, spin-polarised, light settings) to 28 s (24 atoms, 48 k-points, spin-polarised, light settings) on 16 vCPUs (AMD EPYC), summing to 2.7 min.", "r²SCAN relaxation (12 atoms, 5×5×5 k-mesh, 5 steps): 18 s on 16 vCPUs (AMD EPYC).", "r²SCAN single point with band energies (12 atoms, 135 k-points, bands at 211 k-points): 28 s on 16 vCPUs (AMD EPYC).", "r²SCAN single point with density of states (12 atoms, 63 k-points, 504-point k-mesh for the density of states): 22 s on 16 vCPUs (AMD EPYC).", "r²SCAN+SOC single point with density of states (12 atoms, 63 k-points, 504-point k-mesh for the density of states): 1.7 min on 16 vCPUs (AMD EPYC).", "Together these used 94 vCPU-minutes."]}}